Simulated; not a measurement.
{"material": "amorphous Si₇₈B₂₂ oxynitride with 45% N", "nominal_atomic_percent": {"B": 8.65, "N": 27.3, "O": 33.37, "Si": 30.67}, "how_its_cells_were_made": "The learned potential PET-MAD-S 1.6 cooled 6 melts of about 100 atoms (starting temperature 4000 to 4400 K) at 110 to 120 K/ps, with its pressure corrected to DFT's, to 45% of their starting temperature, and then to 300 K in a few ps. VASP, in r²SCAN+rVV10 without spin, then relaxed each glass's atoms and volume at 0 K. Springs kept the hot anions from pairing. So fast a quench leaves more disorder than a real glass has, and the composition may really crystallise or unmix.", "cell": "Number 1 of 6. One cell's values scatter about the glass's.", "atoms_in_the_cell": {"B": 9, "N": 27, "O": 33, "Si": 30}, "structure": {"method": "A learned potential's quench, last relaxed in r²SCAN+rVV10 by our DFT code.", "cubic_cell_side_angstrom": 10.547, "positions_angstrom": {"B": [[10.51, 0.14, 4.32], [3.19, 5.68, 4.89], [4.28, 1.23, 3.63], [10.35, 8.31, 4.36], [0.58, 2.04, 5.21], [1.99, 10.14, 10.45], [0.91, 3.58, 8.64], [9.48, 9.28, 6.24], [9.12, 3.53, 5.59]], "N": [[6.93, 0.54, 4.92], [4.62, 9.59, 6.14], [3.8, 4.48, 4.42], [1.28, 9.03, 9.76], [0.59, 6.17, 10.15], [10.27, 9.33, 7.46], [0.41, 4.67, 7.84], [4.96, 8.0, 1.35], [1.64, 0.99, 10.2], [0.4, 3.36, 10.01], [3.71, 7.13, 4.66], [2.5, 0.12, 7.89], [5.94, 8.49, 4.12], [9.69, 2.22, 5.32], [1.96, 5.8, 5.65], [1.55, 3.13, 5.33], [7.43, 4.34, 1.58], [7.76, 3.25, 6.01], [9.03, 7.08, 8.69], [4.3, 1.64, 5.04], [4.38, 8.88, 9.05], [9.81, 9.57, 4.88], [5.84, 6.0, 2.99], [7.52, 1.45, 1.89], [6.92, 1.67, 9.48], [2.34, 8.34, 7.09], [8.07, 9.49, 2.42]], "O": [[9.85, 4.69, 5.51], [8.15, 0.8, 7.14], [9.7, 1.45, 8.9], [4.14, 1.93, 9.25], [6.11, 3.34, 3.59], [2.42, 4.63, 0.62], [10.25, 4.66, 1.64], [10.08, 0.67, 3.14], [5.55, 3.49, 7.66], [4.88, 7.16, 6.91], [3.26, 2.03, 3.09], [5.51, 2.49, 1.11], [4.65, 5.09, 0.99], [8.5, 6.72, 1.48], [10.51, 8.3, 1.38], [9.76, 0.82, 0.73], [5.14, 0.28, 3.08], [8.26, 8.7, 6.58], [3.1, 9.92, 0.65], [8.2, 9.76, 9.18], [1.02, 0.77, 4.93], [9.59, 7.46, 3.65], [7.39, 5.2, 7.87], [6.57, 7.51, 8.65], [1.13, 8.08, 4.55], [5.69, 10.36, 0.39], [2.5, 7.15, 0.88], [6.08, 5.18, 5.56], [4.03, 6.24, 9.34], [6.67, 6.08, 10.47], [1.89, 2.78, 8.14], [8.83, 5.04, 9.91], [5.58, 0.97, 7.36]], "Si": [[6.67, 4.29, 6.78], [2.61, 1.5, 8.88], [4.98, 8.06, 5.52], [5.16, 7.56, 2.91], [6.15, 5.53, 1.33], [7.53, 6.26, 9.09], [3.66, 9.46, 7.57], [1.06, 7.68, 0.27], [0.09, 1.66, 10.21], [3.44, 5.89, 0.31], [9.09, 8.03, 2.2], [8.81, 8.65, 8.15], [4.53, 9.22, 0.26], [6.72, 2.93, 2.15], [10.07, 5.77, 8.92], [6.62, 10.02, 3.56], [3.13, 2.86, 4.57], [8.8, 5.16, 1.07], [1.29, 9.36, 8.04], [4.96, 7.36, 8.55], [0.84, 4.66, 0.45], [5.56, 2.1, 8.48], [5.49, 4.76, 4.11], [8.09, 1.56, 5.75], [8.9, 0.45, 2.05], [5.36, 0.58, 5.82], [6.36, 1.23, 0.52], [0.86, 4.58, 6.09], [2.19, 7.51, 5.61], [8.23, 0.8, 8.74]]}}, "density": {"method": "The volume that VASP's r²SCAN+rVV10 gave after the learned potential's quench.", "known_error": "It was 4% from the measured density (root mean square) in 45 oxide glasses and dense films.", "g_per_cm3": 2.61}, "thermal_conductivity": {"method": "Calculated by the harmonic theory of Allen and Feldman, in r²SCAN+rVV10 without spin, by our plane-wave PAW DFT code. That relaxed the cell's atoms again at its volume, to 0.003 eV/Å, and found its force constants by perturbation theory, at 500 eV and Γ. They were interpolated to 4×4×4 wavevectors, with the long-ranged forces of the Born charges. A mode's diffusivity sums its couplings to the others by the heat flux, and we gave that sum's delta function a Gaussian's standard deviation of 1.9 meV, which is four spacings of the lower half of the modes. The modes have Bose–Einstein statistics, and the structure is frozen at every temperature. Anharmonicity, the long free paths of sound waves, any electrons' heat and a film's interfaces are left out.", "known_error": "It usually reads low, and it failed its check on films. For about 55 bulk oxide glasses at room temperature, it gave a median 0.8 of the measured value, and 0.65 to 1.1 for eight in ten. About a quarter of those were measured as diffusivities, which we multiplied by our own heat capacities. For 19 oxide and nitride films the median was 0.8 too, but that range was 0.5 to 1.6, and it predicted the changes between one laboratory's films no better than assuming none. In–Zn and In–Ga–Zn oxides read 0.45 to 0.75, and no oxide of Hf or Zr could be checked. Other temperatures are nearly unchecked, and the cold values can be much lower still, as Si₃N₄'s was at 100 K.", "at_300_k_w_per_m_k": 1.09, "along_x_y_and_z_at_300_k_w_per_m_k": [1.13, 1.19, 0.948], "by_temperature_w_per_m_k": {"100 K": 0.437, "150 K": 0.668, "200 K": 0.848, "250 K": 0.985, "300 K": 1.09, "400 K": 1.23, "500 K": 1.33, "600 K": 1.39}}, "dielectric_response": {"method": "Perturbation theory in r²SCAN+rVV10 by our DFT code, on a shifted 2×2×2 mesh, with the ions' part from the harmonic modes at Γ. One soft mode can dominate that part in a cell.", "known_error": "These weren't themselves checked against measurements. In 356 oxide cells both constants were a median 2% above those of a method in VASP, whose static constant erred by about 25% against measured oxides. That one was 1.6 to 1.8 times too high for five of nine films with much La or Zr, and only 0.4 to 0.6 of the four highest measured constants, those of Nb₂O₅, SrTa₂O₆, LaLuO₃ and a bismuth borate.", "electronic_dielectric_constant": 3.01, "static_dielectric_constant": 6.73, "mean_born_charges_e": {"B": 2.01, "N": -2.16, "O": -1.79, "Si": 3.31}}, "run_times": ["r²SCAN+rVV10 relaxation, perturbation theory with a field and Allen–Feldman sums in our DFT code (99 atoms): 358 s on 16 vCPUs (AMD EPYC)."]}